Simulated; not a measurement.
{"formula": "AgZnF3", "space_group": "Cmcm", "property": "relaxed structure and formation energy", "method": {"name": "r²SCAN", "program": "dft", "known_error": "On oxides and halides in our tests, it missed measured formation enthalpies by 0.07 eV per atom and volumes by 1% on average. Its competing phases and elements may have used any of our builds. Put on one zero, their energies agreed within 0.13 meV per atom in nine of ten, but about one magnetic run in fifty ended in another state."}, "notes": ["A learned potential took the relaxation's first steps, and DFT finished it. No distortion of lower symmetry was looked for, except any that an order of spins or orbitals brings, so the crystal may be unstable against one.", "The hull is built from a list of measured and predicted phases of these elements, in the same method. Most of those were relaxed by a learned potential and then loosely by DFT, which in a few left the potential's cell as it was.", "In our tests the cohesive energies of 22 transition metals missed by 0.4 eV per atom on average, and a compound carries its elements' errors in proportion.", "A label such as F1 counts that element's sites, in the structure's order.", "The formation energy is relative to fcc Ag, hcp Zn and F₂ molecules.", "r²SCAN puts Cu's and Ag's filled d levels too high, so such a compound's gap is typically 1 to 2 eV too narrow, and can close."], "structure": {"cell": {"a": 3.966, "b": 16.81, "c": 3.972}, "sites": [["Ag", "4c", 0, 0.1733, 0.25], ["Zn", "4c", 0, 0.4267, 0.25], ["F", "4c", 0, 0.3088, 0.25], ["F", "4c", 0, 0.5532, 0.25], ["F", "4c", 0, 0.9199, 0.25]], "relaxed_in": "r²SCAN", "before_relaxation": {"source": "a calculated one from the Alexandria database", "space_group": "Cmcm", "cell": {"a": 4.058, "b": 17.244, "c": 4.041}, "sites": [["Ag", "4c", 0, 0.1752, 0.25], ["Zn", "4c", 0, 0.4264, 0.25], ["F", "4c", 0, 0.3091, 0.25], ["F", "4c", 0, 0.5516, 0.25], ["F", "4c", 0, 0.9171, 0.25]]}}, "values": {"formation_energy_eV_per_atom": -1.973, "energy_above_hull_meV_per_atom": 55, "cohesive_energy_eV_per_atom": 3.37, "band_gap_eV": 2.0, "gap_is_direct": false, "least_direct_gap_eV": 2.24, "density_g_per_cm3": 5.78, "volume_Å3_per_atom": 13.24, "magnetic_order": "none", "dimensions_of_bonding": 3, "is_polar": false, "nearest_neighbours_Å": {"Zn–F": 1.98, "Ag–F": 2.28}, "neighbours": {"Ag": "9 F at 2.28 to 2.83 Å", "Zn": "6 F at 1.98 to 2.13 Å [ZnF₆ octahedron, angles 80 to 100°]", "F1": "1 Zn at 1.98 Å and 5 Ag (1 at 2.28 and 4 at 2.82 Å)", "F2": "3 Zn (2 at 2.01 and 1 at 2.13 Å) and 2 Ag at 2.83 Å", "F3": "2 Zn at 1.99 Å (173° apart) and 2 Ag at 2.53 Å"}, "shortest_distances_of_other_pairs_Å": {"Zn–Zn": 3.16, "Ag–Zn": 3.27, "Ag–Ag": 3.81}, "lowest_mixture_of_other_formulas": [{"formula": "Ag2ZnF4", "space_group": "Pbam", "share_of_atoms": 0.7, "formation_energy_eV_per_atom": -1.78, "structure_is_from": "OQMD"}, {"formula": "ZnF2", "space_group": "P4_2/mnm", "share_of_atoms": 0.3, "formation_energy_eV_per_atom": -2.591, "structure_is_from": "the Materials Project"}], "energy_above_that_mixture_meV_per_atom": 51}, "measured": ["Measured on ZnAgF3 (Pm-3m): volume 11.77 Å³/atom (diffraction)."], "notes_on_the_results": {"notes": ["Through its 9 F, Ag shares faces with 4 Ag and 4 Zn, edges with 4 Ag, and corners with 4 Ag and 3 Zn. Through its 6 F, Zn shares faces with 4 Ag, edges with 2 Zn, and corners with 3 Ag and 4 Zn (Zn–F–Zn 161 to 173°).", "The crystal lies 55 meV per atom above another structure of this formula, one built by analogy in space group R-3c. That structure has a formation energy of −2.028 eV per atom and 12.4 Å³ per atom, and is listed with 10 atoms in its primitive cell. On its own mesh of k-points, that structure's gap is 2.2 eV in r²SCAN.", "No moments survive from a start with parallel spins.", "The band gap is indirect, from the zone-boundary point k = (0.5, 0.5, 0) to Γ. The least direct gap lies at Γ. Here k is in the reciprocal axes of the conventional cell."]}, "run_times": {"relaxation_and_ground_state": ["The learned potential PET-MAD, first guess at the structure, which DFT may not use (10 atoms): 13 s on 4 vCPUs (AMD EPYC).", "r²SCAN single point (10 atoms, 64 k-points, spin-polarised): 9 s on 4 vCPUs (AMD EPYC).", "r²SCAN relaxation (10 atoms, 64 k-points, 7 steps): 13 s on 4 vCPUs (AMD EPYC).", "r²SCAN relaxation (10 atoms, 320 k-points, 2 steps): 7 s on 16 vCPUs (AMD EPYC).", "r²SCAN single point with band energies, 2 runs (10 atoms, 72 k-points): 7 s (bands at 10 k-points) and 13 s (bands at 100 k-points) on 4 vCPUs (AMD EPYC).", "Together these used 5.5 vCPU-minutes."]}}